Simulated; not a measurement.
{"formula": "Ti3Al", "space_group": "P6_3/mmc", "property": "vacancy", "of": {"defect": "Al vacancy", "charge": 0}, "method": {"name": "r²SCAN supercell, relaxed in a fixed cell", "program": "dft", "known_error": "In 25 pure metals the vacancy's energy was 0.3 eV from the measured one on average and up to 1.1 eV off; no alloy or metallic compound was checked, and of magnetic compounds only two oxides, whose O vacancies were 0.3 and 0.9 eV too high."}, "caution": "The crystal's structure or ground state is in some doubt; see the notes after the results.", "values": {"formation_energy_with_its_atom_put_in_its_element_eV": null, "element_as": null, "change_of_net_moment_muB": null}, "structure": {"cell": {"a": 5.747, "c": 4.631}, "sites": [["Ti", "6h", 0.8298, 0.6596, 0.25], ["Al", "2c", "1/3", "2/3", 0.25]], "relaxed_in": "r²SCAN", "starting_structure": "a calculated one from the Materials Project"}, "ground_state": {"method": "r²SCAN", "program": "dft", "energy_above_hull_meV_per_atom": 0, "magnetic_order": "none"}, "notes_on_the_results": {"notes": ["Its energy isn't settled. It changes the moments of atoms over 5.5 Å away by up to 0.6 μB, so either its own holes or electrons have settled far from it, or the whole supercell has turned magnetic. In a supercell of 48 atoms that repeats every 9.3 Å, the calculation gave 3.92 eV for the vacancy, against fcc Al (space group Fm-3m). The cell's net moment changed by 0.36 μB. A lone vacancy's energy in this crystal may be very different, so nothing here counts as a value. A learned potential (PET-OMat) gave DFT its first guess.", "The remaining notes are on the crystal's structure and ground state.", "Learned potentials relaxed some other structures of this formula and put them higher, and DFT didn't calculate them, so one may still be lower."]}, "run_times": {"this_property": ["The learned potential PET-OMat, relaxations of a supercell with a vacancy (47 atoms, 1 defect position): 19 s on 16 vCPUs (Intel Xeon).", "r²SCAN relaxation in a fixed cell, 3 runs (3×3×3 k-mesh, 4 steps): from 91 s (47 atoms) to 6.9 min (47 atoms, spin-polarised) on 16 vCPUs (AMD EPYC), summing to 11 min.", "r²SCAN single point, 4 runs (47 atoms, spin-polarised): from 2.7 min (3×3×3 k-mesh) to 21 min (252 k-points) on 16 vCPUs (AMD EPYC), summing to 55 min.", "r²SCAN single point, 2 runs (8 atoms): 5 s (162 k-points) and 14 s (1,512 k-points) on 4 vCPUs (AMD EPYC).", "Together these used 18 vCPU-hours.", "Its runs, timed or not, include those on the perfect crystal, but not any shared ones behind its element's energy."]}}